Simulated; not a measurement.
{"fragment": "SiH2CH3", "formula": "SiCH5", "covered_by": "PF3*, 5 in the cell, or 4.3 a nm²", "face": "CoSi(100)", "about": "Part of a network of reactions for the thermal atomic layer deposition of CoSi on itself. The slab was cut from the crystal at rev-vdW-DF2's lattice (a = 4.419 Å), and is 7.5 Å thick, with its lowest 50% of atoms held and Co and Si outermost. In rev-vdW-DF2 it had the lowest surface energy, by only 1 to 3%, of 29 endings of 6 low-index faces that aren't polar, each in its smallest cell, at chemical potentials midway between those of the film's equilibria with its two neighbouring solids. In rev-vdW-DF2's tests of this slab with Cl, CO and an adatom, a finer k-mesh than the energies' moved an energy of adsorption by up to 0.008 eV (0.5%), a wider cell (where the site was the same) by 0.005 eV (0.3%), and more held layers by 0.01 eV (0.7%), where the percentages are of those energies' mean size. The clean slab has no moment in rev-vdW-DF2, but r²SCAN+rVV10 has a magnetic state that is 20 meV an atom lower, which isn't used.", "method": "Plane-wave PAW DFT in our DFT code. rev-vdW-DF2 made the structures and vibrations, from starts that learned potentials proposed, and r²SCAN+rVV10, optB88-vdW and RPBE are single points on those structures. optB88-vdW is close kin to rev-vdW-DF2, so their agreement shows little. RPBE has no dispersion, so it binds large fragments too weakly, to the slab and to each other. A star marks what is adsorbed. Energies are electronic, with no zero-point energy unless they say so. PET-MAD ran with D3 dispersion. The slab is Co48Si48, with its lowest 48 atoms held, in a cell of 1.17 nm² by 25 Å, with a dipole correction. Its k-mesh is 2×2 shifted for structures and 3×3 for energies, which are extrapolated from a Gaussian smearing of 0.2 eV. Each energy had a search for lower electronic states. rev-vdW-DF2's also tested for a magnet, and the other methods have spin only where it found one. In a bond or a structure the slab's atoms are marked (s) and the layer's (l), and z is from the slab's highest atom under the layer alone. Atoms count as bonded within 1.22 times the sum of their covalent radii plus 0.1 Å, and hollows of different stacking aren't told apart. Wavenumbers are with the slab held still, so by the reduced mass the stretch of a bond to one of its atoms is too low, by up to about half where that atom is much the lighter. The layer is held still too, so the stretch of a heavy atom's bond to one of its light atoms can be several times too low. The layer's copies are spectators, and whatever the equation names is added to them. Every structure has that same count, which stay whole on the slab but are arranged anew, and its energy is taken against the layer alone, as its own search arranged it, which needn't be the lowest way. What is added can squeeze the spectators into the rest of a small cell, which can cost more than on a wide face at this coverage. Only a metal atom that is added, bare or in a complex, may bond to spectators, and not if one of its ligands is their like. Any other bond to one counts as another species, and so as another step. Whether such a layer would form, or last at a process's temperature, isn't tested here.", "the_layer_alone_in_rev-vdW-DF2": {"copies_by_their_bonds": {"P to 1 Co": 5}}, "known_errors": ["Against 9 binding energies of H, O and small molecules on Ru, Rh and Ir, derived from measurements, the mean absolute error was 0.33 eV (29% of the mean size) in rev-vdW-DF2, 0.49 (43%) in r²SCAN+rVV10, 0.33 (29%) in optB88-vdW and 0.29 (25%) in RPBE. In rev-vdW-DF2, all of them were too strong. RPBE's error is mostly that of NH₃ and two alkanes, which it binds too weakly or not at all. In rev-vdW-DF2, 7 differences between them of over 0.2 eV (0.61 on average) were 25% off, and 100% had the right sign. So rev-vdW-DF2 missed our pass mark (0.2 eV and 25%, with differences under 50% off and 85% right in sign). Trends between faces are barely tested. No measured case had a halogen, a precursor or a large ligand, or was on Mo or a compound.", "That check is of clean faces. Among spectators only two values were checked, water's binding among O on Ru and CO's barrier to burning among O on Rh (with 0.44 of a layer, against the measured 0.5), and the mean absolute error was 0.18 eV (20% of the mean size) in rev-vdW-DF2, 0.33 (37%) in r²SCAN+rVV10, 0.18 (21%) in optB88-vdW and 0.27 (30%) in RPBE. These are too few for a pass.", "A lower arrangement may exist. A fragment that is no step's reactant has seldom had such a start.", "Of 161 random states and tops on covered faces, a search twice as long from another seed found one lower by over 0.1 eV for 29 (18%), by 1.12 eV at most, and only a higher one for 25. It found one for 1 of the 2 that had none.", "In 14 random cases with no spin in the narrower cells, VASP's r²SCAN+rVV10 gave the saddles' heights over their two ends within 0.008 eV of this program's on average (1.0% of their mean size), and 0.04 eV at worst."], "search": "The learned potential PET-MAD relaxed 68 starts, and then 32 changes to the lowest. Some were set aside, as a spectator rose out of contact with the slab (8 starts); a spectator broke up (7 starts). Another learned potential relaxed the lowest again. DFT relaxed 5 of the proposed structures.", "reaction": "CH4(g) + SiH4(g) → SiH2CH3* + 1.5 H2(g)", "its_energy_eV": {"covered": {"rev-vdW-DF2": -0.54, "r²SCAN+rVV10": -0.72, "optB88-vdW": -0.52, "RPBE": 0.56, "range": "1.28 eV, 219% of their mean size (0.20 eV without RPBE)", "signs": "differ, but only by RPBE's"}, "clean": {"rev-vdW-DF2": -1.02, "r²SCAN+rVV10": -1.25, "optB88-vdW": -0.86, "RPBE": -0.24}}, "rise_from_the_clean_face_eV": {"rev-vdW-DF2": 0.49, "r²SCAN+rVV10": 0.53, "optB88-vdW": 0.34, "RPBE": 0.81, "range": "0.47 eV, 87% of their mean size (0.19 eV without RPBE)", "signs": "agree"}, "in_rev-vdW-DF2": {"bonded": "Si to 1 Co and 1 Si; H to 1 Co", "bonded_on_the_clean_face": "Si to 2 Co and 2 Si; H to 1 Co", "bonds_to_the_slab_Å": {"Si5–Co(s)": [2.33], "Si5–Si(s)": [2.4], "H6–Co(s)": [1.58]}, "own_bonds_Å": {"C1–H2": 1.1, "C1–H3": 1.1, "C1–H4": 1.09, "C1–Si5": 1.87, "Si5–H6": 1.68, "Si5–H7": 1.49}, "bader_charge_e": 0.2, "bader_charges_e": {"C1": -0.72, "H2": 0.05, "H3": 0.03, "H4": 0.05, "Si5": 1.92, "H6": -0.48, "H7": -0.64}, "work_function_eV": {"the_layer_alone": 5.52, "with_it": 5.24}, "wavenumbers_cm-1": "112 126 167 204 206 272 457 676 684 715 752 880 1203 1232 1398 1408 1640 2150 2948 3030 3083", "to_the_nearest_spectators_Å": ["H4–F(l) 2.30", "H7–F(l) 2.79", "Si5–F(l) 2.85"], "structure_Å": "C1 0.00 0.00 3.62; H2 0.17 -0.96 4.12; H3 0.48 0.79 4.22; H4 -1.07 0.20 3.57; Si5 0.84 0.06 1.95; H6 0.16 1.49 1.38; H7 2.27 0.41 2.17; Si(s) 0.98 -1.38 0.04; Co(s) -0.02 0.88 -0.06; F(l) -2.97 -0.64 2.58; F(l) 4.94 0.85 2.87; F(l) 2.29 -2.10 3.11"}, "run_times": ["a search for a fragment's layers with the learned potential PET-MAD (132 atoms): 3,594 s on 16 vCPUs (AMD EPYC).", "anneals by molecular dynamics, and relaxations with a learned potential, and not DFT (116 atoms): 90 s on one shared H100.", "relaxations with a learned potential, and not DFT, 2 runs (116 to 123 atoms): 2 s each on one shared H100.", "rev-vdW-DF2 relaxation of a slab in our DFT code, 9 runs (116 to 123 atoms): 119 to 369 s each on 16 vCPUs (AMD EPYC, Intel Xeon).", "rev-vdW-DF2 single point on a slab in our DFT code, with a search for lower electronic states, 4 runs (116 to 123 atoms): 25 to 1,468 s each on 16 vCPUs (AMD EPYC, Intel Xeon).", "a search for a fragment's poses with the learned potential PET-MAD (103 atoms): 288 s on 16 vCPUs (AMD EPYC).", "a search for a fragment's poses among spectators with the learned potential PET-MAD (123 atoms): 802 s on 16 vCPUs (Intel Xeon).", "r²SCAN+rVV10 single point on a slab in our DFT code, with a search for lower electronic states, 2 runs (116 to 123 atoms): 210 to 342 s each on 16 vCPUs (AMD EPYC, Intel Xeon).", "optB88-vdW single point on a slab in our DFT code, with a search for lower electronic states, 2 runs (116 to 123 atoms): 75 to 99 s each on 16 vCPUs (AMD EPYC).", "RPBE single point on a slab in our DFT code, with a search for lower electronic states, 2 runs (116 to 123 atoms): 47 to 53 s each on 16 vCPUs (AMD EPYC).", "rev-vdW-DF2 force constants of an adsorbate by finite differences in our DFT code, 2 runs (123 atoms): 488 to 584 s each on 16 vCPUs (AMD EPYC, Intel Xeon)."]}